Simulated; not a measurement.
{"formula": "ScRuZn", "space_group": "I4mm", "property": "plasma frequency and Fermi velocity", "method": {"name": "r²SCAN", "program": "The DFT code and BoltzTraP2 26.3.1", "known_error": "In our tests on 28 metals, its plasma frequencies missed the measured ones by 13% in the median and were mostly too high, most of all in the magnets Fe and FeSn, at 1.7 and 2.6 times the measured."}, "notes": ["BoltzTraP2 interpolated the bands from 338 irreducible k-points. The sums over the Fermi surface are at 300 K, without spin–orbit coupling. The plasma frequency is Drude's, unscreened. All electrons are taken to have one mean free path λ, which isn't calculated. Correlations that make electrons heavier are left out."], "values": {"plasma_frequency_eV": 3.71, "rms_fermi_velocity_1e5_m_per_s": 3.73, "resistivity_times_mean_free_path_1e-16_ohm_m2": 14.1, "lowest_plasma_frequency_eV": 2.67, "highest_plasma_frequency_eV": 5.2, "resistivity_times_mean_free_path_along_best_axis_1e-16_ohm_m2": 7.6, "resistivity_times_mean_free_path_along_worst_axis_1e-16_ohm_m2": 24.7}, "structure": {"cell": {"a": 3.277, "c": 8.855}, "sites": [["Sc", "2a", 0, 0, 0], ["Ru", "2a", 0, 0, 0.3343], ["Zn", "2a", 0, 0, 0.6905]], "relaxed_in": "r²SCAN", "starting_structure": "a calculated one from the Alexandria database"}, "ground_state": {"method": "r²SCAN", "program": "dft", "energy_above_hull_meV_per_atom": 65, "magnetic_order": "none"}, "notes_on_the_results": {"notes": ["The plasma frequency is 2.67 eV in the ab plane and 5.20 along c, with a root mean square of 3.71. On their own k-mesh, these sums have 0.60 states per eV and atom at the Fermi level.", "The resistivity times λ is 24.7 × 10⁻¹⁶ Ω m² in the ab plane and 7.60 along c, with a harmonic mean of 14.1."]}, "run_times": {"this_property": ["r²SCAN single point with band energies, 3 runs (3 atoms, 864 k-points): from 12 s (bands at 153 k-points) to 24 s (bands at 338 k-points) on 4 vCPUs (Intel Xeon), summing to 53 s.", "BoltzTraP2, band interpolation and Boltzmann transport, 2 runs (3 atoms): 4 s (3 bands, 153 irreducible k-points) and 4 s (2 bands, 338 irreducible k-points) on 4 vCPUs (AMD EPYC).", "Together these used 4.1 vCPU-minutes."]}}